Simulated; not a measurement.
{"formula": "Tl2MnCl4", "space_group": "P2_1/m", "property": "electric field gradients and quadrupole couplings", "method": {"name": "r²SCAN+U+rVV10 (U = 1.7 eV on Mn)", "program": "dft", "known_error": "In our tests on 74 crystals, none a known magnet or with a U, 83 quadrupole couplings lay typically 10% from the measured ones, but small ones can be far off, and in four salts with nearly degenerate d orbitals Fe's Mössbauer splittings were mostly 1.6 to 3 times too large."}, "notes": ["The gradients are for atoms at rest. Vzz is the tensor's principal value of largest size. A coupling is the size of eQVzz/h, for the isotope's tabulated quadrupole moment Q (Stone, IAEA, INDC(NDS)-0833, 2021). A site's number counts its element's sites in the structure's order.", "Spin–orbit coupling is left out, which can move the gradients at and beside Tl. In our tests it moved some heavy elements' by next to nothing, and Bi's in Bi₂Se₃ by over half.", "We haven't compared a gradient at Tl1 and Tl2 with measurement, so the known error doesn't cover it.", "The gradients are those of the magnetic state, whose order, uneven filling of the orbitals or slight distortion can give a site a gradient or an asymmetry that the structure's symmetry forbids. Where it makes a site's atoms differ, the largest is given. An NQR line leaves out the hyperfine field of that order, which would split it.", "The remaining notes are on the crystal's structure and ground state.", "In our tests on five chlorides and bromides, the gap in r²SCAN with a U was up to 1.5 eV too narrow.", "With spin–orbit coupling a gap in r²SCAN+U+rVV10 is usually too narrow, so it needn't be nearer the real one than the gap without.", "r²SCAN+U+rVV10 can choose the wrong magnetic order, or give one to a crystal that really has none."], "structure": {"cell": {"a": 6.719, "b": 6.985, "c": 9.163, "beta": 110.58}, "sites": [["Tl", "2e", 0.1851, 0.25, 0.0301], ["Tl", "2e", 0.3015, 0.25, 0.5826], ["Mn", "2e", 0.7915, 0.25, 0.2181], ["Cl", "2e", 0.5578, 0.25, 0.3554], ["Cl", "2e", 0.6163, 0.25, 0.9444], ["Cl", "4f", -0.0292, 0.4904, 0.7132]], "relaxed_in": "r²SCAN+U+rVV10 (U = 1.7 eV on Mn)", "starting_structure": "a calculated one from the Alexandria database"}, "values": {"sites": {"Tl1": {"Vzz_1e21_V_per_m2": -8.73, "asymmetry": 0.59}, "Tl2": {"Vzz_1e21_V_per_m2": -4.67, "asymmetry": 0.28}, "Mn": {"Vzz_1e21_V_per_m2": -1.21, "asymmetry": 0.44, "isotope": "55Mn", "quadrupole_coupling_size_MHz": 9.65, "highest_NQR_line_MHz": 2.8}, "Cl1": {"Vzz_1e21_V_per_m2": 6.76, "asymmetry": 0.1, "Vzz_axis": "towards a neighbouring Mn", "isotope": "35Cl", "quadrupole_coupling_size_MHz": 13.4, "highest_NQR_line_MHz": 6.69}, "Cl2": {"Vzz_1e21_V_per_m2": 5.72, "asymmetry": 0.32, "Vzz_axis": "towards a neighbouring Mn", "isotope": "35Cl", "quadrupole_coupling_size_MHz": 11.3, "highest_NQR_line_MHz": 5.74}, "Cl3": {"Vzz_1e21_V_per_m2": 3.53, "asymmetry": 0.52, "Vzz_axis": "towards a neighbouring Mn", "isotope": "35Cl", "quadrupole_coupling_size_MHz": 6.97, "highest_NQR_line_MHz": 3.64}}}, "ground_state": {"method": "r²SCAN+U+rVV10", "program": "dft", "energy_above_hull_meV_per_atom": 57, "magnetic_order": "antiferromagnetic"}, "notes_on_the_results": {"notes": ["By Löwdin's projections, Cl1's p orbital along the axis of Vzz holds 1.78 electrons, and the two across it 1.88 each on average; Cl2's p orbital along the axis of Vzz holds 1.80 electrons, and the two across it 1.88 each on average; Cl3's p orbital along the axis of Vzz holds 1.83 electrons, and the two across it 1.84 each on average. These counts move charge from anions to cations, so they compare only between sites with like neighbours, and to about 0.03 electron. In our tests an imbalance of under 0.2 electron followed the gradient poorly."]}, "run_times": {"this_property": ["r²SCAN+U+rVV10 single point with electric field gradients (14 atoms, 96 k-points, spin-polarised): 55 s on 16 vCPUs (Intel Xeon).", "r²SCAN+U+rVV10 single point (14 atoms, 96 k-points, spin-polarised): 40 s on 16 vCPUs (AMD EPYC).", "Together these used 25 vCPU-minutes."]}}